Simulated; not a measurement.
{"formula": "Ga3AlAs4", "space_group": "P-43m", "property": "a dopant's or impurity's charge states, levels and formation energy", "of": {"defect": "Cl on As's site"}, "series": ["Guests on As's site in Ga3AlAs4 (P-43m)", "Cl on As's site in different crystals"], "results": {"r²SCAN": {"method": {"name": "r²SCAN supercell at one k-point, searched from several starting structures in PBEsol, corrected for its size, and set against HSE06's band edges, with the energies of the states that are stable or nearly so from a larger supercell of 96 atoms at four k-points", "program": "VASP 6.6.1 for the supercells and the alignment of the band edges, and our DFT code for the host's permittivities, gap in HSE06 and competing phases, with our own scripts for the search, the relaxations and the size correction", "known_error": "As it's run here, against 16 measured levels of s and p elements on a site (12 in Si or Ge), this method was 0.09 eV off on average, or 7% of the gap (34% at worst), where guessing mid-gap is 31% off. That passed our mark. It gave no value for 2 more. The tests of the method as it's run here weren't blind: the calculation, and our rules for which values count, were refined after results on those cases had been seen, though nothing was fitted to them. Formation energies were checked only for 8 interstitial 3d metals in Si, and were 0.43 eV (16%) from measured ones on average, and mostly too low.", "formation_energies": "They are VASP's, all lowered by 0.05 eV, which is our DFT code's difference from it on single points at a charge of +2, each with its own elements. That is because VASP's PAW files here are lighter."}, "values": {"host_band_gap_in_HSE06_eV": 1.67, "stable_charges": [2, 0], "transition_levels": [{"charges": "+2/0", "above_valence_band_eV": 1.14, "below_conduction_band_eV": 0.53}], "formation_energy_with_fermi_level_at_valence_band_top_eV": {"+2": 0.54, "+1": 1.77, "0": 2.81, "-2": 6.88}, "formation_energy_with_fermi_level_in_mid_gap_eV": 2.21, "growth_for_these_energies": {"favours_the_defect": "most", "chemical_potentials_from_elements_at_0_K_eV": {"Cl": -2.26, "As": -0.9}, "in_equilibrium_with": ["elemental Ga", "solid GaAs from the Materials Project", "solid AlAs from the Materials Project", "solid AlCl₃ from the Materials Project"]}, "capture_of_a_carrier": {"check_of_the_relaxation_energy": {"method": "r²SCAN in VASP, on its own structures, corrected for each cell's size", "in_the_first_supercell_at_one_k_point_eV": 1.17, "in_96_atoms_with_four_k_points_eV": 1.05, "note": "If the defect's level is nearly degenerate, those four can hide a real Jahn–Teller distortion, and that cell's value may itself be too low."}, "charge_before": 0, "captures": "hole", "zero_phonon_line_eV": 1.04, "relaxation_energy_eV": 1.17, "mean_phonon_energy_meV": null, "huang_rhys_factor": null, "classical_barrier_to_nonradiative_capture_eV": 0.0, "emission_peak_if_radiative_eV": null, "emission_width_at_300_K_eV": null}}, "bader_charges": {"method": "Bader's partition of r²SCAN's density in our DFT code, on VASP's structures and spins, in units of e. They are usually much smaller than formal charges.", "by_the_cell's_charge": {"+2": {"guest": -0.79, "atom_that_it_replaces": -1.1, "nearest_neighbours": [{"element": "Ga", "count": 3, "mean_charge": 0.82, "in_the_perfect_crystal": 0.77}, {"element": "Al", "count": 1, "mean_charge": 2.15, "in_the_perfect_crystal": 2.1}]}, "0": {"guest": -0.84, "atom_that_it_replaces": -1.1, "nearest_neighbours": [{"element": "Ga", "count": 1, "mean_charge": 0.85, "in_the_perfect_crystal": 0.77}, {"element": "Al", "count": 1, "mean_charge": 2.16, "in_the_perfect_crystal": 2.1}]}}}, "second_code": {"method": "Our DFT code repeated the stable states in r²SCAN as single points on VASP's structures and spins, with its own PAW files and its own energies of the elements. It then searched each for a lower electronic state, with the spin free and the atoms held. The structures, the band edges, any change in a larger supercell and any hydrogen-like estimate are taken from the first calculation, so those aren't checked.", "levels_above_valence_band": {"(+2/0)": {"VASP_eV": 1.14, "dft_eV": 1.15, "difference_as_percent_of_the_gap": 0.6}}, "formation_energy_from_the_elements_in_mid_gap": {"VASP_eV": 0.9, "dft_eV": 0.85, "difference_as_percent": -5.4}, "search_by_charge": {"+2": "It found no state more than 0.05 eV lower.", "0": "It found no state more than 0.05 eV lower."}}, "g0w0": {"method": "Our DFT code ran G₀W₀ from r²SCAN, without spin–orbit coupling, on the host's own cell, with a k-mesh of 3×3×3, and on the defect's closed shells, with the supercell's 48 sites and one k-point. A closed shell's quasiparticle gives the level with the atoms held, and our own code corrects that for the cell's size, taking its charge as a point. VASP's energy of the relaxation that follows is added where an electron leaves, and subtracted where one arrives. A level that takes several electrons at once is the mean of its steps. These levels weren't converged in the cell's size or checked against measurements, and a d or f level can depend strongly on the functional from which G₀W₀ starts.", "host's_gap_eV": 1.77, "levels": {"(+2/0)": {"r²SCAN's_level_as_percent_of_HSE06's_gap": 68, "G₀W₀'s_level_above_its_valence_band_eV": 1.22, "as_percent_of_its_gap": 69, "steps": [{"from_charge": 2, "to_charge": 1, "G₀W₀'s_level_with_the_atoms_held_eV": 1.59, "r²SCAN's_relaxation_energy_eV": 0.15, "change_in_a_larger_supercell_eV": -0.06}, {"from_charge": 0, "to_charge": 1, "G₀W₀'s_level_with_the_atoms_held_eV": -0.16, "r²SCAN's_relaxation_energy_eV": 1.17, "change_in_a_larger_supercell_eV": 0.04}]}}}}, "HSE06": {"method": {"name": "HSE06 supercell at one k-point, with the atoms relaxed from where r²SCAN left them after a search in PBEsol, and corrected for its size, with r²SCAN's changes of energy in a larger supercell of 96 atoms at four k-points", "program": "Our DFT code, after the semilocal runs in VASP 6.6.1, with our own scripts for the search, the relaxations and the size correction", "known_error": "As it's run here, against 18 measured levels of s and p elements on a site (13 in Si or Ge), this method was 0.08 eV off on average, or 9% of the gap (36% at worst), and mostly too high, where guessing mid-gap is 32% off. That passed our mark. The tests of the method as it's run here weren't blind: the calculation, and our rules for which values count, were refined after results on those cases had been seen, though nothing was fitted to them."}, "values": {"host_band_gap_eV": 1.67, "stable_charges": [2, 0], "transition_levels": [{"charges": "+2/0", "above_valence_band_eV": 1.18, "below_conduction_band_eV": 0.49}]}}, "DD-RSH-CAM": {"method": {"name": "DD-RSH-CAM supercell at one k-point, with the atoms relaxed from where r²SCAN left them after a search in PBEsol, and corrected for its size, with r²SCAN's changes of energy in a larger supercell of 96 atoms at four k-points", "program": "Our DFT code, after the semilocal runs in VASP 6.6.1, with our own scripts for the search, the relaxations and the size correction", "known_error": "As it's run here, against 16 measured levels of s and p elements on a site (13 in Si or Ge), this method was 0.10 eV off on average, or 10% of the gap (42% at worst), and mostly too high, where guessing mid-gap is 31% off. That passed our mark. It gave no value for 2 more. The tests of the method as it's run here weren't blind: the calculation, and our rules for which values count, were refined after results on those cases had been seen, though nothing was fitted to them."}, "values": {"host_band_gap_eV": 1.89, "stable_charges": [2, 0], "transition_levels": [{"charges": "+2/0", "above_valence_band_eV": 1.17, "below_conduction_band_eV": 0.73}]}}}, "agreement": "The functionals r²SCAN, HSE06 and DD-RSH-CAM agree that this defect can turn positive (a donor level), and that it is stable at a charge of +2 and 0. A level counts here however deep it is, and needn't dope the crystal. The one level that can be compared is (+2/0): r²SCAN, HSE06 and DD-RSH-CAM put it 68%, 71% and 62% of the way up their gaps, and differ by 9% of the gap. These results aren't independent: the hybrids start from r²SCAN's structures and spins, or from each other's, and try no other charge, and r²SCAN takes HSE06's band edges.", "formation_energy_from_the_elements_in_mid_gap": {"about": "The guest comes from its element at 0 K, and any atom that it replaces returns to its own, so no compound limits their chemical potentials. The Fermi level is in the middle of HSE06's gap, and each method has its own lowest charge there. The elements have r²SCAN's structures and magnetic orders in each method, but for weak moments and moves worth under 0.05 eV, and any change that r²SCAN found in a larger supercell is added in each. Unless it's noted otherwise, the r²SCAN and rev-vdW-DF2 values are VASP's, shifted by our DFT code's difference from it on single points in r²SCAN. The HSE06 value comes from the same code and supercells as its levels, with no dispersion forces. The rev-vdW-DF2 value comes from single points in VASP on r²SCAN's structures and spins, at each charge within 0.5 eV of the lowest in r²SCAN. HSE06's and rev-vdW-DF2's formation energies haven't been checked against measurements.", "r²SCAN": {"program": "VASP, shifted towards our DFT code", "charge": 2, "energy_eV": 0.85}, "HSE06": {"program": "our DFT code", "charge": 2, "energy_eV": 0.93, "by_charge_with_fermi_level_at_valence_band_top_eV": {"+2": -0.74, "0": 1.62}}, "rev-vdW-DF2": {"program": "VASP, shifted towards our DFT code", "charge": 2, "energy_eV": 0.68}, "agreement": {"on_the_sign": "they agree", "spread_eV": 0.25, "spread_as_percent_of_the_mean_size": 30}}, "explaining_quantities": {"about": "These are for the first supercell, and the charges that came out stable, except those whose energy is only an estimate. Each functional relaxes from the last one's structure, and stops once it's predicted to gain under 8 meV more (16 in r²SCAN, after its first step), so distances may be a few hundredths of an Å off its own minimum, or still the last one's. One k-point can split bonds that should be equal, by as much as 6% for a soft centre in a narrow gap, and so a splitting of that size doesn't show a real distortion. A guest's move off its site may be false too. Orbitals are Kohn–Sham ones at the supercell's one k-point, which misses the band edges, and count from that functional's own valence-band top with no correction for the cell's charge, so they aren't transition levels. The nearest atoms needn't all be bonded.", "host_band_edges_on_r²SCAN's_structure_with_the_mean_potentials_aligned": {"r²SCAN": {"valence_band_top_eV": 0.0, "conduction_band_bottom_eV": 1.28}, "HSE06": {"valence_band_top_eV": -0.18, "conduction_band_bottom_eV": 1.49}}, "host_static_permittivity_in_r²SCAN_principal_values": [12.6, 12.6, 12.6], "r²SCAN": {"moments_and_shares": "within VASP's atomic spheres", "nearest_atoms_of_the_replaced_atom_Å": {"Al": [2.45], "Ga": [2.46, 2.46, 2.46]}, "by_charge": {"+2": {"nearest_atoms_Å": {"Al": [2.38], "Ga": [2.83, 2.83, 2.88]}, "guest_off_its_site_Å": 0.14, "largest_move_of_a_host_atom_Å": 0.36, "the_cell's_moment_μB": 0, "highest_filled_orbital": {"eV": -0.77, "percent_on_the_guest": 0}, "lowest_empty_orbital": {"eV": 1.57, "percent_on_the_guest": 4}}, "0": {"nearest_atoms_Å": {"Al": [2.26], "Ga": [2.46, 2.99, 3.02]}, "guest_off_its_site_Å": 0.96, "largest_move_of_a_host_atom_Å": 0.76, "the_cell's_moment_μB": 0, "highest_filled_orbital": {"eV": -0.18, "percent_on_the_guest": 8}, "lowest_empty_orbital": {"eV": 1.64, "percent_on_the_guest": 2}}}}, "HSE06": {"moments_and_shares": "Hirshfeld's and Voronoi's, in our DFT code", "nearest_atoms_of_the_replaced_atom_Å": {"Al": [2.45], "Ga": [2.46, 2.46, 2.46]}, "by_charge": {"+2": {"no_atom_moved_in_this_functional": true, "nearest_atoms_Å": {"Al": [2.38], "Ga": [2.83, 2.83, 2.88]}, "guest_off_its_site_Å": 0.14, "largest_move_of_a_host_atom_Å": 0.36, "the_cell's_moment_μB": 0, "highest_filled_orbital": {"eV": -0.82, "percent_on_the_guest": 0}, "lowest_empty_orbital": {"eV": 1.93, "percent_on_the_guest": 5}}, "0": {"nearest_atoms_Å": {"Al": [2.25], "Ga": [2.47, 3.01, 3.03]}, "guest_off_its_site_Å": 0.97, "largest_move_of_a_host_atom_Å": 0.77, "the_cell's_moment_μB": 0, "highest_filled_orbital": {"eV": -0.2, "percent_on_the_guest": 6}, "lowest_empty_orbital": {"eV": 2.04, "percent_on_the_guest": 3}}}}, "DD-RSH-CAM": {"moments_and_shares": "Hirshfeld's and Voronoi's, in our DFT code", "nearest_atoms_of_the_replaced_atom_Å": {"Al": [2.45], "Ga": [2.46, 2.46, 2.46]}, "by_charge": {"+2": {"nearest_atoms_Å": {"Al": [2.36], "Ga": [2.82, 2.82, 2.87]}, "guest_off_its_site_Å": 0.14, "largest_move_of_a_host_atom_Å": 0.34, "the_cell's_moment_μB": 0, "highest_filled_orbital": {"eV": -0.8, "percent_on_the_guest": 0}, "lowest_empty_orbital": {"eV": 1.96, "percent_on_the_guest": 5}}, "0": {"nearest_atoms_Å": {"Al": [2.24], "Ga": [2.46, 2.99, 3.01]}, "guest_off_its_site_Å": 0.97, "largest_move_of_a_host_atom_Å": 0.76, "the_cell's_moment_μB": 0, "highest_filled_orbital": {"eV": -0.17, "percent_on_the_guest": 6}, "lowest_empty_orbital": {"eV": 2.11, "percent_on_the_guest": 2}}}}}, "structure": {"host": {"relaxed_in": "r²SCAN", "relaxed_by": "our DFT code", "cell": {"a": 5.671}, "sites": [["Ga", "3c", 0, 0.5, 0.5], ["Al", "1a", 0, 0, 0], ["As", "4e", 0.2498, 0.2498, 0.2498]], "starting_structure": "an ordered model of a disordered alloy, made by putting other elements into a structure from the Materials Project or the Crystallography Open Database and relaxing it with the learned potential PET-OMat"}, "defect_in_r²SCAN": {"supercell_vectors_Å": [[-5.671, -5.671, 5.671], [-5.671, 5.671, 5.671], [-5.671, 0.0, -11.342]], "the_16_nearest_atoms_from_the_guest_by_charge_Å": {"+2": [["Al", -1.37, -1.38, -1.37], ["Ga", 1.69, 1.67, -1.54], ["Ga", -1.55, 1.67, 1.69], ["Ga", 1.72, -1.57, 1.7], ["As", -2.75, 0.08, -2.74], ["As", 0.09, -2.76, -2.74], ["As", -2.74, -2.76, 0.1], ["As", 0.04, 2.91, -2.77], ["As", -2.78, 2.91, 0.05], ["As", -2.78, 0.03, 2.95], ["As", 2.95, 0.03, -2.78], ["As", 0.06, -2.8, 2.95], ["As", 2.96, -2.8, 0.05], ["As", 0.12, 2.9, 2.93], ["As", 2.94, 2.9, 0.11], ["As", 2.94, 0.09, 2.93]], "0": [["Al", -0.79, -1.52, -1.47], ["Ga", -0.81, 1.63, 1.65], ["Ga", 2.7, 0.93, -0.9], ["Ga", 2.68, -0.96, 0.99], ["As", -1.99, 0.04, -2.87], ["As", -1.99, -2.91, 0.09], ["As", -2.0, -0.02, 2.94], ["As", -2.02, 2.93, 0.03], ["As", 1.04, 2.63, -2.55], ["As", 1.11, -2.59, 2.61], ["Ga", -3.36, 1.41, -1.36], ["As", 0.91, -2.76, -2.73], ["Ga", -3.4, -1.53, 1.57], ["As", 1.07, 2.77, 2.77], ["Ga", -0.45, 1.48, -4.14], ["Al", -0.39, -1.41, 4.17]]}}}, "notes": {"on all the methods": ["Charges from +2 to −2 were calculated, in a supercell of 48 atoms whose images lie 9.8 Å apart. There, at one mean-value k-point, away from Γ, VASP relaxed 48 defect structures with PBEsol, and then, with r²SCAN, the best at each charge that the defect held. A relaxation stops, often at its first step in the second functional, once it is predicted to gain under 4 meV more in the first or 8 meV in the second (16 after its first step), and that gain is counted. One that runs out of steps may have up to 50 meV left. The size correction (after Kumagai and Oba) uses a static permittivity of 12.6. Of the structures in PBEsol, 20 began from random distortions, at charges of +2, +1 and 0. Where PBEsol left other forms near the best there, the lowest few were relaxed in r²SCAN too. Last, two in PBEsol began from the best structure of a nearby charge. That stage, with its finds carried to nearby charges, lowered the first supercell's own state by 0.32 eV at +1 and 0.18 eV at 0.", "Only the nearest neighbours are listed, so longer bonds may be left out.", "Every value leaves out spin–orbit coupling, which in r²SCAN narrows the host's gap by 0.10 eV (8%).", "The host was relaxed with its symmetry kept. On a coarser k-mesh that both codes took, VASP's gap with the supercell's PAW files differs from our DFT code's in HSE06 by −0.017 eV (−1.0%), and in DD-RSH-CAM by −0.084 eV (−4.5%). The conduction-band bottom is set by our DFT code's gap, so depths below it from VASP's cells would change by as much against VASP's own.", "DD-RSH-CAM's share of exact exchange comes from the electronic permittivity in r²SCAN, and wasn't made self-consistent. Fitted to the screening in the random-phase approximation on r²SCAN's bands, its inverse range is 1.20 Å⁻¹.", "The search can still miss a lower structure. In 91 settled defects of a random sample, twelve further random starting structures at each charge that they held lowered the least energy at some Fermi level by over 0.1 eV in 11, in r²SCAN's first supercell. The median of those falls was 0.4 eV (17% of the gap), and the largest 1.9 eV. Counting unstable charges too, 27 of 424 states fell by over 0.1 eV. This record's values include no such further random structures.", "At a charge of +1 and 0, the stage with random starts replaced the search's earlier state, for a gain of under 0.5 eV. That earlier state didn't go on to any larger supercell or hybrid, where it could be the lower. ", "To scale any error here, 0.1 eV is 6% of this crystal's gap in HSE06. The tests and other runs of ours that the methods' notes cite mostly used earlier builds of the programs."], "on r²SCAN": ["Aligned by the mean electrostatic potential, HSE06's valence-band top lies 0.18 eV below r²SCAN's, and its conduction-band bottom 0.21 eV above r²SCAN's, whose gap is 1.28 eV with the supercell's settings. Unless it is said below, a deep level stays put while those edges move, so its depth changes by that edge's shift.", "With r²SCAN, VASP also relaxed the states that are stable or nearly so in a larger supercell, of 96 atoms whose images lie 13.9 Å apart, and corrected them likewise. That changed their energies by −0.08 eV at +2, −0.13 eV at +1, −0.08 eV at +1 with the electron trapped and −0.09 eV at 0. In that cell they and the perfect crystal were last relaxed with four k-points in place of one, which by itself changed their energies by up to 0.07 eV, except that a state with a trapped or a widely spread carrier kept one, and takes that change from a state without it. The results include those changes, while the structures and the relaxation that follows a capture are the first cell's. Any other charge takes the change of the nearest one that was repeated without a trapped carrier. Counting from the valence-band top, the first cell alone gave (+2/0) at 1.14 eV.", "The level (+2/0) takes more than one electron at once (negative U), and there the charge +1 lies 0.10 eV higher. No negative state was found to be stable in the gap (though the crossing (0/−2) lies only 0.36 eV inside the conduction band).", "At a charge of +2, it has 1 Al at 2.38 Å and 3 Ga at 2.83 to 2.88 Å, where As had 1 Al at 2.45 Å and 3 Ga at 2.46 Å. At a charge of 0, it has 1 Al at 2.26 Å and 1 Ga at 2.46 Å, where As had 1 Al at 2.45 Å and 3 Ga at 2.46 Å (of which 2 Ga are now 3.00 Å away), and lies 1.0 Å off the site, and 2 Ga atoms have moved 0.7 to 0.8 Å off their sites.", "At a charge of −2 it or the atoms near it can rearrange, but the best such structure that was found misses being stable by 0.73 eV where it comes nearest: it has 2 Ga at 2.24 to 2.73 Å and 1 Al at 2.58 Å, where As had 1 Al at 2.45 Å and 3 Ga at 2.46 Å (of which 1 Ga is now 2.87 Å away), and lies 1.1 Å off the site, and one Al atom has moved 0.9 Å towards the defect's site.", "These energies put the crystal 3 meV per atom above its competing phases of other formulas, which is within the functional's error, so it is taken as level with them, which narrows the chemical potentials' range or fixes them.", "At a charge of 0 the defect can capture a hole from the valence-band top, which frees 1.04 eV. The atoms then move, by 13.7 amu^½ Å in mass-weighted distance, and give 1.17 eV to phonons, which is more than that, so it gives off no light. The two states' parabolas cross 0.00 eV up, which is the classical barrier to capture without light. Any error in HSE06's gap passes into these energies. This capture is at the level (+1/0), 1.04 eV above the valence-band top and 0.64 eV below the conduction-band bottom. That isn't among the levels above, since the state at a charge of +1 misses being stable by 0.10 eV where it comes nearest. In that state, with one unpaired electron and 50% of the atoms' spin on one Ga, it has 1 Al at 2.35 Å and 2 Ga at 2.70 Å, where As had 1 Al at 2.45 Å and 3 Ga at 2.46 Å (of which 1 Ga is now 3.05 Å away), and lies 0.5 Å off the site. With the atoms held, the captured hole's level lies near its band as the supercell's own run has that, which needn't be at the edge from which these energies count. So it may be mixed with that band's states, which would weaken the forces, and the phonons' energy, the Huang–Rhys factor and any emission's width aren't settled. In our tests of an earlier version of this method in GaN, emission peaks were 0.15 to 0.9 eV too low, or 4 to 26% of its gap.", "Cl₂ is taken as no richer than at 1000 K and 1 bar, and all else is at 0 K.", "The chemical potentials rest on energies at 0 K in r²SCAN, by our DFT code, of the elements, the host and any competing phases, each relaxed within its symmetry and searched for lower magnetic states in small cells. Those phases were picked from lists of known and predicted crystals by earlier calculations and learned potentials' estimates, so one may have been missed. Unmeasured cells that seem to be only the host with a little of the guest weren't counted."], "on HSE06": ["Our DFT code then relaxed the perfect cell and five of the defect's structures in HSE06, on the same lattice. The perfect cell's atoms hardly moved. The valence-band top and the gap of 1.67 eV are HSE06's by our DFT code for the crystal's own cell, whose atoms were relaxed likewise, but on a k-mesh and with its symmetry kept. That hardly changed the gap.", "At each structure's end our DFT code searched for a lower electronic state, with the net spin free. The atoms were held in that search, so it can miss a state that is lower only once they have moved. For the states that count it found none more than 0.03 eV lower.", "With r²SCAN, VASP also relaxed the states that are stable or nearly so in a larger supercell, of 96 atoms whose images lie 13.9 Å apart, and corrected them likewise. That changed their energies by −0.08 eV at +2, −0.13 eV at +1 and −0.09 eV at 0. In that cell they and the perfect crystal were last relaxed with four k-points in place of one, which by itself changed their energies by up to 0.07 eV, except that a state with a trapped or a widely spread carrier kept one, and takes that change from a state without it. HSE06 wasn't run in that cell, and its energies at those charges are given the same changes. Any other charge takes the change of the nearest one that was repeated without a trapped carrier. Where its own electron is spread and not trapped, that state takes the change of the one without it.", "As the Fermi level rises through the gap, the defect's charge goes from +2 to 0. (+2/0) lies 1.18 eV above the valence-band top and 0.49 eV below the conduction-band bottom. It takes more than one electron at once (negative U), and there the charge +1 lies 0.12 eV higher. No negative state was found to be stable in the gap (though the crossing (0/−2) lies only 0.41 eV inside the conduction band).", "Counting from the valence-band top, the study from r²SCAN's energies, in the same gap, has (+2/0) at 1.14 eV.", "At a charge of +2, it has 1 Al at 2.38 Å and 3 Ga at 2.83 to 2.88 Å, where As had 1 Al at 2.45 Å and 3 Ga at 2.46 Å. At a charge of 0, it has 1 Al at 2.25 Å and 1 Ga at 2.47 Å, where As had 1 Al at 2.45 Å and 3 Ga at 2.46 Å (of which 2 Ga are now 3.02 Å away), and lies 1.0 Å off the site, and 2 Ga atoms have moved 0.7 to 0.8 Å off their sites.", "The defect's own relaxation in HSE06 gained 0.00 eV at +2, 0.00 eV at +1, 0.01 eV at 0 and 0.01 eV at −2.", "The following capture's numbers are only for information, and aren't settled, since one of its two states isn't counted as stable. At a charge of 0 the defect can capture a hole from the valence-band top, which frees 1.06 eV. The atoms then move, by 13.4 amu^½ Å in mass-weighted distance, and give 1.25 eV to phonons, which is more than that, so it gives off no light. Of that relaxation, 0.03 eV is the correction for the cell's size, mostly for the ions' polarisation beyond it. The motion and its forces are only those within the cell. By the forces that set off that motion, the phonons' mean energy is 13 meV, and so the Huang–Rhys factor is 98. The two states' parabolas cross 0.01 eV up, which is the classical barrier to capture without light. Any error in HSE06's gap passes into these energies. This capture is at the level (+1/0), 1.06 eV above the valence-band top and 0.61 eV below the conduction-band bottom. That isn't among the levels above, since the state at a charge of +1 misses being stable by 0.12 eV where it comes nearest. In that state, with one unpaired electron and 39% of the atoms' spin on one Ga, it has 1 Al at 2.31 Å and 2 Ga at 2.74 Å, where As had 1 Al at 2.45 Å and 3 Ga at 2.46 Å (of which 1 Ga is now 3.04 Å away), and lies 0.6 Å off the site."], "on DD-RSH-CAM": ["Our DFT code then relaxed the perfect cell and five of the defect's structures in DD-RSH-CAM, on the same lattice. The perfect cell's atoms moved by up to 0.01 Å, which gained 0.01 eV, and the defect's structures were given the same moves beforehand. The valence-band top and the gap of 1.89 eV are DD-RSH-CAM's by our DFT code for the crystal's own cell, whose atoms were relaxed likewise, but on a k-mesh and with its symmetry kept. That widened the gap by 0.01 eV. DD-RSH-CAM's share of exact exchange falls from 100% at short range to 9% at long range, which is the inverse of the crystal's electronic permittivity, and is half way between at 0.4 Å.", "At each structure's end our DFT code searched for a lower electronic state, with the net spin free. The atoms were held in that search, so it can miss a state that is lower only once they have moved. For the states that count it found none more than 0.03 eV lower.", "With r²SCAN, VASP also relaxed the states that are stable or nearly so in a larger supercell, of 96 atoms whose images lie 13.9 Å apart, and corrected them likewise. That changed their energies by −0.08 eV at +2, −0.13 eV at +1 and −0.09 eV at 0. In that cell they and the perfect crystal were last relaxed with four k-points in place of one, which by itself changed their energies by up to 0.07 eV, except that a state with a trapped or a widely spread carrier kept one, and takes that change from a state without it. DD-RSH-CAM wasn't run in that cell, and its energies at those charges are given the same changes. Any other charge takes the change of the nearest one that was repeated without a trapped carrier. Where its own electron is spread and not trapped, that state takes the change of the one without it.", "As the Fermi level rises through the gap, the defect's charge goes from +2 to 0. (+2/0) lies 1.17 eV above the valence-band top and 0.73 eV below the conduction-band bottom. It takes more than one electron at once (negative U), and there the charge +1 lies 0.17 eV higher. No negative state was found to be stable in the gap (though the crossing (0/−2) lies only 0.24 eV inside the conduction band).", "Counting from the valence-band top, the study from r²SCAN's energies, in HSE06's gap of 1.7 eV, has (+2/0) at 1.14 eV. That puts (+2/0) 0.54 eV below HSE06's conduction-band bottom.", "At a charge of +2, it has 1 Al at 2.36 Å and 3 Ga at 2.82 to 2.87 Å, where As had 1 Al at 2.45 Å and 3 Ga at 2.46 Å. At a charge of 0, it has 1 Al at 2.24 Å and 1 Ga at 2.46 Å, where As had 1 Al at 2.45 Å and 3 Ga at 2.46 Å (of which 2 Ga are now 3.00 Å away), and lies 1.0 Å off the site, and 2 Ga atoms have moved 0.7 to 0.8 Å off their sites.", "At a charge of −2 it can rearrange, but the best such structure that was found misses being stable by 0.48 eV where it comes nearest: it has 1 Ga at 2.23 Å and 1 Al at 2.58 Å, where As had 1 Al at 2.45 Å and 3 Ga at 2.46 Å (of which 2 Ga are now 2.73 to 2.87 Å away), and lies 1.1 Å off the site, and one Al atom has moved 0.9 Å towards the defect's site.", "The defect's own relaxation in DD-RSH-CAM gained 0.00 eV at +2, 0.01 eV at +1, 0.02 eV at 0 and 0.02 eV at −2.", "The following capture's numbers are only for information, and aren't settled, since one of its two states isn't counted as stable. At a charge of 0 the defect can capture a hole from the valence-band top, which frees 1.00 eV. The atoms then move, by 13.4 amu^½ Å in mass-weighted distance, and give 1.12 eV to phonons, which is more than that, so it gives off no light. Of that relaxation, 0.03 eV is the correction for the cell's size, mostly for the ions' polarisation beyond it. The motion and its forces are only those within the cell. By the forces that set off that motion, the phonons' mean energy is 13 meV, and so the Huang–Rhys factor is 85. The two states' parabolas cross 0.00 eV up, which is the classical barrier to capture without light. Any error in DD-RSH-CAM's gap passes into these energies. This capture is at the level (+1/0), 1.00 eV above the valence-band top and 0.90 eV below the conduction-band bottom. That isn't among the levels above, since the state at a charge of +1 misses being stable by 0.17 eV where it comes nearest. In that state, with one unpaired electron and 38% of the atoms' spin on one Ga, it has 1 Al at 2.30 Å and 2 Ga at 2.72 Å, where As had 1 Al at 2.45 Å and 3 Ga at 2.46 Å (of which 1 Ga is now 3.01 Å away), and lies 0.5 Å off the site."]}, "run_times": ["HSE06 single point, with a search for lower states, in our DFT code, 2 runs (48 atoms): 221 to 334 s each on 8 vCPUs (AMD EPYC, Intel Xeon).", "HSE06 relaxation, with a search for lower states, in our DFT code, 7 runs (48 atoms): 96 to 570 s each on 8 vCPUs (AMD EPYC, Intel Xeon).", "HSE06 band edges of the host in our DFT code, 2 runs (8 atoms): 16 to 22 s each on 16 vCPUs (AMD EPYC, Intel Xeon).", "HSE06 relaxation of the host's own cell in our DFT code (8 atoms): 14 s on 8 vCPUs (AMD EPYC).", "DD-RSH-CAM single point, with a search for lower states, in our DFT code, 2 runs (48 atoms): 241 to 421 s each on 8 vCPUs (AMD EPYC, Intel Xeon).", "DD-RSH-CAM relaxation, with a search for lower states, in our DFT code, 7 runs (48 atoms): 134 to 594 s each on 8 vCPUs (AMD EPYC, Intel Xeon).", "DD-RSH-CAM band edges of the host in our DFT code, 2 runs (8 atoms): 21 to 25 s each on 16 vCPUs (AMD EPYC, Intel Xeon).", "DD-RSH-CAM relaxation of the host's own cell in our DFT code (8 atoms): 29 s on 8 vCPUs (Intel Xeon).", "HSE06 single point of a reference in our DFT code, 2 runs (2 atoms): 5 to 54 s each on 8 vCPUs (AMD EPYC).", "r²SCAN single point, with a search for lower states, in our DFT code, 3 runs (48 atoms): 27 to 32 s each on 8 vCPUs (AMD EPYC).", "r²SCAN single point of a reference in our DFT code, 2 runs (2 atoms): 3 to 5 s each on 8 vCPUs (AMD EPYC).", "G₀W₀ of the host in our DFT code (8 atoms): 9 s on 16 vCPUs (AMD EPYC).", "G₀W₀ of a doped supercell in our DFT code, 2 runs (48 atoms): 37 to 42 s each on 16 vCPUs (AMD EPYC)."]}